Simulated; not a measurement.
{"formula": "LiNb3O8", "space_group": "Cmcm", "property": "point defect", "of": {"defect": "W on Nb's site", "site": ["Nb", "8f", 0, 0.1274, 0.5562]}, "method": {"name": "HSE06 supercell at one k-point, with the atoms held where r²SCAN left them after a search in PBEsol, and corrected for its size", "program": "VASP 6.6.1, with our DFT code for the band gap and the permittivities, and pydefect 0.10.1 for the correction"}, "notes": ["Charges from +1 to −1 were calculated, in a supercell of 72 atoms whose images lie 9.6 Å apart. There, at one mean-value k-point, away from Γ, VASP relaxed eleven defect structures with PBEsol, and then, with r²SCAN, the best at each charge that the defect held. A relaxation stops, often at its first step in the second functional, once it is predicted to gain under 4 meV more in the first or 8 meV in the second, and that gain is counted. One that runs out of steps may have up to 50 meV left. The size correction (after Kumagai and Oba) uses a static permittivity of 7 to 22 by axis. Of two sites it is on the one that is lowest at a charge of +1, by 0.20 eV in PBEsol. Its other charges were started only there, and on another site its levels may differ.", "Only the nearest neighbours are listed, so longer bonds may be left out.", "In such a compound of Nb, HSE06's gap may be too wide as well as too narrow, and the levels' depths err with it.", "Spin–orbit coupling is left out, though it is strong in the 5d shell of W, so any level or spin that involves that shell is less sure.", "The remaining notes are on the crystal's structure and ground state.", "In a wide-gap oxide of Ti, V, Nb, Ta, Mo or W, the gap in r²SCAN is typically 0 to 15% below the measured edge of absorption, by our tests."], "caution": "Some of these results are doubtful; see the notes after them.", "values": {"host_band_gap_eV": 4.15, "stable_charges": [1, 0], "further_charges_may_be_stable": true, "transition_levels": [{"charges": "+1/0", "above_valence_band_eV": 3.6, "below_conduction_band_eV": 0.55}]}, "structure": {"cell": {"a": 3.804, "b": 20.675, "c": 8.832}, "sites": [["Li", "4c", 0, 0.0139, 0.25], ["Nb", "4c", 0, 0.2596, 0.25], ["Nb", "8f", 0, 0.1274, 0.5562], ["O", "4c", 0, 0.788, 0.25], ["O", "4c", 0, 0.9208, 0.25], ["O", "8f", 0, 0.0645, 0.0746], ["O", "8f", 0, 0.2039, 0.0919], ["O", "8f", 0, 0.3469, 0.0909]], "relaxed_in": "r²SCAN", "starting_structure": "a guess, made by putting other elements into another crystal's structure, and relaxing or resizing it with learned potentials"}, "ground_state": {"method": "r²SCAN", "program": "our DFT code", "energy_above_hull_meV_per_atom": 36, "magnetic_order": "none"}, "notes_on_the_results": {"notes": ["VASP then ran HSE06 on three of the defect's structures and on the perfect cell, with the atoms held. Those are the states that were stable in r²SCAN or might become so, with any other spin that lay lowest in PBEsol but that neither of the two could hold, and the hybrid hasn't tested any other charge. The valence-band top is the perfect cell's highest level, moved by r²SCAN's step from its k-point to the true top, and the gap of 4.1 eV is HSE06's by our DFT code.", "As the Fermi level rises through the gap, the defect's charge goes from +1 to 0. (+1/0) lies 3.60 eV above the valence-band top and 0.55 eV below the conduction-band bottom. No negative state was found to be stable in the gap (but no starting structure put a second electron into the first one's distortion).", "Counting from the valence-band top, the study from r²SCAN's energies, in the same gap, has (+1/0) at 3.49 eV. That study's energy at a charge of 0 isn't plain r²SCAN's, whose self-interaction tends to spread a carrier. The trapped electron's energy is taken from its orbital, as calculated in the same structure without that carrier.", "At a charge of +1, it has 5 O at 1.72 to 1.98 Å, where Nb had 5 O at 1.74 to 2.05 Å. At a charge of 0, with one unpaired electron and 52% of the atoms' spin on one W, it has 5 O at 1.72 to 1.96 Å, where Nb had 5 O at 1.74 to 2.05 Å.", "With self-interaction taken out, the study in r²SCAN traps an electron 0.66 eV from the conduction-band bottom, at a charge of 0. Methods can differ by half an eV or more on such a carrier, even on one structure.", "Where W has a partly filled d or f shell, its levels are less sure, since its structures and spins come from semilocal functionals, and a hybrid too can misplace such a shell. At a charge of −1 the extra electrons spread widely from each of the search's usual starting structures that settled in PBEsol, whose conduction band lies too low. So four distorted starting structures were relaxed again at a k-point where that band lies 0.33 eV higher. None gave a settled structure with those electrons localised in the gap. A DX centre isn't ruled out.", "The remaining notes are on the crystal's structure and ground state.", "The crystal lies 36 meV per atom above another structure of this formula, a measured one (COD 9015591) in space group P2_1/c."], "on_the_method": {"known_error": "Twenty donors' levels were 0.13 eV from measured ones on average, but the eight deeper than 0.1 eV were 0.3 off and the worst 1.2."}}, "run_times": {"this_property": ["Our DFT code, r²SCAN single point (24 atoms, 36 k-points): 11 s on 4 vCPUs (AMD EPYC).", "Our DFT code, HSE06 single point with band energies (24 atoms, 36 k-points, bands at 1 k-point): 84 s on 16 vCPUs (AMD EPYC).", "Our DFT code, r²SCAN single point with band energies (24 atoms, 80 k-points, bands at 4 k-points): 22 s on 4 vCPUs (AMD EPYC).", "Our DFT code, r²SCAN DFPT Γ-point phonons, permittivity and Born charges with their ground state (24 atoms, 36 k-points, further k-points of its own for the field's response): 49 s on 16 vCPUs (AMD EPYC).", "pydefect, finite-size charge corrections, 18 runs: 2 to 3 s each on 4 vCPUs, summing to 42 s.", "Its runs, timed or not, include those on the perfect crystal, and the semilocal search for the defect's structures."]}}